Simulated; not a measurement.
{"what": "The least recoil energy that knocks ZrF off a surface, as in sputtering and in the ion step of plasma atomic layer etching", "surface": "bare monoclinic ZrO₂(-111), then modified (O replaced by 2 F: 4 in the cell, or 3.0 per nm²)", "kick": "It's given to the group ZrF, led by its Zr, with ligands that it shared with its neighbours, along the outward normal. All its atoms get the same velocity, whereas a real collision usually hits one. Of a recoil of the Zr alone, only 83% would be the motion of the group as a whole, so its threshold could be quite different.", "series": "Other records change the material, its ending, the modifier, its coverage, the kicked atoms or the angle.", "method": "Born–Oppenheimer molecular dynamics in plane-wave PAW DFT, with r²SCAN in VASP, a cutoff of 400 eV and no dipole correction. It has Γ alone, Gaussian smearing of 0.08 eV, whose free energy it follows, and the PAW files F, O and Zr_sv.", "search": "The kicked atoms are given one common velocity, and the rest start still, at 0 K. Velocity Verlet moves them on VASP's forces, with no thermostat and a time step that keeps each move under about 0.1 Å. As bonds stretch, the electrons are solved again from spin-polarised starts, and a lower state is taken. A trial near the threshold then goes back to about where that state became the lower. The energy that it still gains is added to the outward motion of the kicked atoms and their ligands. A trial ends once the leading atom has turned back, or has come clear, with whatever it carries, by 2.5 Å more than the covalent radii's sum and at least 4 Å, or by 0.8 Å less once it's over the whole slab and pulled by under 0.2 eV/Å. One that does neither in 1.6 ps or 700 steps, or that nears the slab's next image, counts as not leaving. One that is clear counts as leaving if it has energy to spare. That is its kinetic energy along the normal, less the binding that remains and the numerical drift of the total energy, of which a hot molecule, or one with atoms that weren't kicked, is charged only its rise's share. The binding comes from the slab and the fragment calculated apart, each neutral and as it stands. Kicks are tried until one that takes it off and one that doesn't lie within 6%. That assumes that a stronger kick never does less, which can fail where the atom runs into others or can take them with it. Where that seemed likely, a weaker kick was tried too.", "limits": "This is one site and one direction, and counts only the first flight. What leaves is taken to be neutral, and the electrons stay in their lowest state that was found. Their total spin is free to change, which a real flight may be too quick for, and would then cost more. There are no vibrations, which would spread the threshold, and no spin–orbit coupling, which would lower it for a heavy open-shell atom. It isn't the ion energy at which sputtering begins, since an ion passes on only part of its energy, and that has to be turned outwards.", "check_against_measurements": "Three thresholds in r²SCAN were checked against electron-beam damage. A threshold's largest part is the energy to free an atom, which was checked by 24 elements' cohesive energies, without zero-point or spin–orbit terms. In r²SCAN those are a mean of 0.36 eV (6%) off, and the differences between elements 0.51 eV (25%), of which 94% have the right sign. The three thresholds meet the marks that were set beforehand, and those differences miss theirs, of 20%. Neither check has a surface of this sort, so it's unchecked.", "slab": "Zr₃₆F₈O₆₈, over 133 Å². The slab was cut from the bulk crystal, with 3 trilayers, of which the lowest is held. Its back is bare and relaxed. The modified layer is the lowest, in r²SCAN+rVV10 in our DFT code, of those that learned potentials proposed after 8,866 trial structures. A plasma leaves a layer that is less ordered, and often thicker. Its lattice is r²SCAN+rVV10's, from our DFT code. Its free atoms were relaxed in r²SCAN in VASP, to a largest force of 0.04 eV/Å.", "threshold_in_r²SCAN": {"eV": 17.8, "between_eV": [17.44, 18.4], "found": "where the spare energy vanishes, by interpolation", "the_Zr_leaves_just_above_it_as": "ZrF₂O", "note": "After a kick of 17.44 eV, ZrF₂O comes clear, but too slowly along the normal to get away. It then still has 1.7 eV of sideways motion, and wasn't followed further, so it might bounce off, and a kick under this threshold remove it in the end."}, "the_kicked_atoms": {"about": "In r²SCAN, before the kick. Bonds are judged by distance, up to 1.25 times the covalent radii's sum, but none is counted between a compound's cations, and only one for an H on a non-metal. Bader's charges scatter by about 0.1 e between like atoms.", "kicked_mass_Da": 110.2, "depth_of_the_Zr_under_the_highest_atom_Å": 1.76, "bonds_to_the_rest_Å": {"Zr–O": [2.04, 2.09, 2.13, 2.14], "Zr–F": [2.23, 2.34], "F–Zr": [2.16]}, "bonds_within_the_group_Å": {"Zr–F": [2.14]}, "in_the_way": "Going straight, a kicked Zr would pass 2.03 Å from F 109. They're 2.34 Å apart at rest, and their covalent radii sum to 2.32. That atom is carried off too.", "Bader_charges_e": {"the_kicked_Zr": 2.72, "the_whole_group": 1.96, "mean_of_the_atoms_that_hold_it": {"F": -0.78, "O": -1.31, "Zr": 2.68}}, "the_slab's_gap_on_these_k_points_eV": 4.12}, "frozen_removal_energy": {"about": "The energy to take the kicked atoms far away with every atom frozen, theirs and the slab's, as single points on the r²SCAN structure. The slab and the free atoms are each neutral, and each the lowest that a few starting spins led to. The other methods start from r²SCAN's electronic states, and only rVV10 has long-range dispersion. Nothing relaxes, so it's more than a desorption energy.", "eV": {"r²SCAN": 21.05, "r²SCAN+rVV10": 21.46, "PBEsol": 21.25, "RPBE": 18.74, "HSE06": 21.24}, "the_methods": "agree that it costs energy", "spread_eV": 2.72, "spread_%_of_r²SCAN's": 12.9, "moments_in_r²SCAN_μB": {"free ZrF": 3, "the slab that is left": 3.0}}, "trials_in_r²SCAN": [{"kick_eV": 17.44, "outcome": "ZrF₂O comes clear, but would fall back", "after_fs": 347, "steps_calculated": 158, "highest_rise_of_the_group's_centre_Å": 4.66, "kinetic_energy_along_the_normal_eV": 0.16, "binding_that_remains_eV": 0.2, "spare_eV": -0.19, "drift_of_the_total_energy_%_of_the_kick": 2.7}, {"kick_eV": 18.4, "outcome": "ZrF₂O leaves", "after_fs": 227, "steps_calculated": 117, "highest_rise_of_the_group's_centre_Å": 4.49, "kinetic_energy_along_the_normal_eV": 0.64, "binding_that_remains_eV": 0.09, "spare_eV": 0.38, "drift_of_the_total_energy_%_of_the_kick": 2.2}, {"kick_eV": 19.41, "outcome": "ZrF₂O leaves", "after_fs": 204, "steps_calculated": 112, "highest_rise_of_the_group's_centre_Å": 4.61, "kinetic_energy_along_the_normal_eV": 0.99, "binding_that_remains_eV": 0.03, "spare_eV": 0.78, "drift_of_the_total_energy_%_of_the_kick": 2.0}, {"kick_eV": 21.61, "outcome": "ZrF₂O leaves", "after_fs": 205, "steps_calculated": 118, "highest_rise_of_the_group's_centre_Å": 4.95, "kinetic_energy_along_the_normal_eV": 1.17, "binding_that_remains_eV": 0.18, "spare_eV": 0.8, "drift_of_the_total_energy_%_of_the_kick": 1.9}, {"kick_eV": 24.05, "outcome": "ZrF₂O leaves", "after_fs": 254, "steps_calculated": 147, "highest_rise_of_the_group's_centre_Å": 5.66, "kinetic_energy_along_the_normal_eV": 1.1, "binding_that_remains_eV": 0.14, "spare_eV": 0.73, "drift_of_the_total_energy_%_of_the_kick": 2.3}, {"kick_eV": 25.5, "outcome": "ZrF₂O leaves", "after_fs": 255, "steps_calculated": 152, "highest_rise_of_the_group's_centre_Å": 5.85, "kinetic_energy_along_the_normal_eV": 1.24, "binding_that_remains_eV": 0.13, "spare_eV": 0.9, "drift_of_the_total_energy_%_of_the_kick": 2.0}, {"kick_eV": 26.9, "outcome": "ZrF₂O leaves", "after_fs": 253, "steps_calculated": 156, "highest_rise_of_the_group's_centre_Å": 6.03, "kinetic_energy_along_the_normal_eV": 1.48, "binding_that_remains_eV": 0.09, "spare_eV": 1.1, "drift_of_the_total_energy_%_of_the_kick": 2.5}, {"kick_eV": 29.77, "outcome": "ZrF₂O leaves", "after_fs": 171, "steps_calculated": 121, "highest_rise_of_the_group's_centre_Å": 6.23, "kinetic_energy_along_the_normal_eV": 5.14, "binding_that_remains_eV": 0.28, "spare_eV": 4.67, "gained_by_changes_of_spin_state_eV": 0.02, "drift_of_the_total_energy_%_of_the_kick": 1.1}], "the_slowest_flight_that_left": {"about": "In r²SCAN, after the kick of 18.4 eV. The rise, the kinetic energy and the pull are along the normal, for the centre of mass of the kicked atoms with any ligands that hung on them, less any that have broken away. Their moment is that within the PAW spheres, which hold only part of it.", "columns": ["fs", "rise_Å", "kinetic_energy_eV", "the_cell's_potential_energy_eV", "pull_back_eV_per_Å", "moment_μB"], "rows": [[9.35, 0.52, 16.48, 1.84, 6.11, 0.0], [19.82, 1.05, 12.91, 4.59, 6.81, 0.0], [31.54, 1.57, 9.52, 6.67, 6.26, 0.0], [43.07, 2.0, 6.83, 8.49, 6.2, 0.0], [60.81, 2.53, 3.67, 9.28, 5.2, 0.0], [83.7, 3.03, 2.28, 9.54, 1.05, 0.0], [111.23, 3.52, 1.32, 10.27, 1.53, 0.0], [151.1, 4.01, 0.43, 12.18, 1.05, 0.0]], "hardest_pull_eV_per_Å": 6.89, "at_a_rise_of_Å": 0.79, "as_ZrF₂O_comes_clear": {"angle_from_the_normal_deg": 56, "kinetic_energy_of_its_sideways_motion_eV": 1.45, "kinetic_energy_of_its_rotation_and_vibration_eV": 2.59, "kinetic_energy_of_the_slab_eV": 2.4, "largest_move_of_an_atom_of_the_slab_Å": 1.45}}, "tests_of_the_method": {"The frozen removal energy in r²SCAN on a shifted 2×2 mesh": {"eV": 21.07, "difference_eV": 0.03, "difference_%": 0.1}}, "structure": {"about": "In Å, with atoms counted from 0.", "cell": [[11.97, 0.0, 0.0], [-4.981, 11.115, 0.0], [0.0, 0.0, 23.6]], "symbols": ["O", "O", "O", "O", "O", "O", "O", "O", "O", "Zr", "Zr", "Zr", "O", "O", "O", "Zr", "Zr", "Zr", "Zr", "Zr", "Zr", "O", "O", "O", "Zr", "Zr", "Zr", "O", "O", "O", "O", "O", "O", "O", "O", "O", "O", "O", "O", "O", "O", "O", "O", "O", "O", "Zr", "Zr", "Zr", "O", "O", "O", "Zr", "Zr", "Zr", "Zr", "Zr", "Zr", "O", "O", "O", "Zr", "Zr", "Zr", "O", "O", "O", "O", "O", "O", "O", "O", "O", "O", "O", "O", "O", "O", "O", "O", "O", "O", "Zr", "Zr", "Zr", "O", "O", "O", "Zr", "Zr", "Zr", "Zr", "Zr", "Zr", "O", "O", "O", "Zr", "Zr", "Zr", "O", "O", "O", "O", "F", "O", "F", "F", "F", "F", "F", "F", "F"], "positions": [[-3.298, 10.642, 2.0], [2.352, 6.937, 2.0], [8.003, 3.232, 2.0], [5.032, 4.147, 2.446], [10.682, 0.442, 2.446], [-0.619, 7.852, 2.446], [4.436, 0.532, 2.537], [5.106, 7.942, 2.537], [-1.214, 4.237, 2.537], [-1.773, 9.757, 2.899], [3.877, 6.052, 2.899], [9.528, 2.347, 2.899], [2.582, 4.364, 2.926], [8.232, 0.659, 2.926], [-3.069, 8.069, 2.926], [3.832, 2.599, 3.155], [4.501, 10.009, 3.155], [-1.819, 6.304, 3.155], [0.657, 3.833, 3.431], [6.307, 0.128, 3.431], [6.976, 7.538, 3.431], [1.8, 2.027, 3.142], [2.47, 9.437, 3.142], [8.12, 5.732, 3.142], [0.589, 0.353, 3.428], [1.258, 7.762, 3.428], [6.909, 4.058, 3.428], [5.876, 2.143, 3.948], [6.546, 9.553, 3.948], [0.226, 5.848, 3.948], [0.108, 9.667, 4.149], [5.758, 5.962, 4.149], [-0.562, 2.257, 4.149], [-2.708, 10.508, 4.498], [2.943, 6.803, 4.498], [8.593, 3.098, 4.498], [3.778, 2.992, 5.128], [4.445, 10.377, 5.149], [-1.886, 6.686, 5.151], [1.042, 3.924, 5.52], [6.707, 0.204, 5.516], [7.389, 7.63, 5.542], [0.251, 0.307, 5.744], [0.922, 7.741, 5.748], [6.576, 4.034, 5.749], [5.557, 2.073, 6.049], [6.225, 9.478, 6.057], [-0.124, 5.794, 6.085], [4.249, 0.472, 6.149], [4.925, 7.882, 6.173], [-1.407, 4.161, 6.183], [0.391, 9.733, 6.322], [6.051, 6.036, 6.332], [-0.284, 2.316, 6.29], [-2.68, 11.001, 6.485], [2.958, 7.3, 6.49], [8.603, 3.579, 6.506], [-1.545, 9.149, 6.607], [4.117, 5.439, 6.62], [9.755, 1.72, 6.611], [2.795, 3.88, 6.746], [8.443, 0.159, 6.786], [-2.806, 7.544, 6.84], [1.776, 1.905, 7.071], [2.46, 9.304, 7.124], [8.104, 5.595, 7.148], [1.674, 5.712, 7.306], [7.304, 1.978, 7.291], [-3.976, 9.402, 7.367], [4.492, 2.87, 7.626], [5.223, 10.33, 7.664], [-1.148, 6.571, 7.667], [0.515, 10.389, 8.34], [6.106, 6.639, 8.377], [-0.2, 2.86, 8.348], [-2.305, 11.149, 8.601], [3.363, 7.385, 8.601], [8.982, 3.597, 8.628], [2.472, 3.796, 8.875], [8.136, 0.095, 8.925], [-3.174, 7.47, 9.034], [1.556, 1.815, 9.216], [2.178, 9.189, 9.264], [7.846, 5.478, 9.277], [0.262, 0.218, 9.465], [0.902, 7.608, 9.334], [6.517, 3.932, 9.238], [2.095, 5.825, 9.51], [7.717, 2.103, 9.536], [-3.623, 9.515, 9.495], [4.566, 3.353, 9.568], [5.238, 10.743, 9.622], [-1.035, 6.901, 9.816], [5.774, 1.55, 9.988], [6.49, 8.961, 10.05], [0.208, 5.185, 10.011], [-0.609, 11.113, 9.884], [4.994, 7.287, 9.929], [-1.271, 3.517, 9.899], [4.167, 5.297, 10.087], [9.82, 1.605, 10.171], [4.006, 9.197, 10.282], [-2.321, 5.304, 10.282], [8.033, 3.129, 11.22], [3.317, 1.813, 10.314], [-1.152, 7.526, 11.648], [0.434, 2.605, 10.853], [-1.343, 9.033, 9.539], [0.956, 10.021, 10.845], [-2.517, 10.418, 11.052], [6.684, 6.299, 10.868], [2.779, 7.027, 11.088]], "held_atoms": [0, 1, 2, 3, 4, 5, 6, 7, 8, 9, 10, 11, 12, 13, 14, 15, 16, 17, 18, 19, 20, 21, 22, 23, 24, 25, 26, 27, 28, 29, 30, 31, 32, 33, 34, 35], "kicked_atoms": [96, 108], "direction_of_the_kick": [0, 0, 1], "moves_of_over_0.2_Å_by_the_end_of_the_trial_at_18.4_eV": {"O 48": [-0.05, -0.06, 0.23], "O 49": [0.04, -0.08, 0.18], "O 50": [-0.01, -0.08, 0.19], "Zr 53": [0.05, -0.07, 0.19], "O 68": [-0.1, -0.22, 0.07], "O 69": [0.2, 0.03, 0.06], "O 72": [-0.02, -0.44, 0.08], "O 73": [-0.12, -0.44, 0.11], "O 74": [0.07, -0.33, 0.24], "O 75": [-0.5, -0.14, 0.18], "O 79": [-0.32, -0.03, 0.23], "Zr 81": [-0.01, -0.22, 0.41], "O 84": [0.05, -0.26, 0.76], "O 85": [-0.06, -0.05, 0.28], "O 86": [0.07, -0.5, 0.65], "Zr 88": [0.34, -0.06, 0.14], "Zr 89": [-0.1, -0.26, 0.06], "Zr 91": [0.06, -0.29, 0.13], "Zr 92": [-0.14, -0.08, 0.19], "O 93": [-0.15, 1.05, 5.16], "O 94": [-0.14, -0.3, -0.26], "O 95": [-0.11, -0.15, -0.19], "Zr 96": [-0.33, 2.15, 4.85], "Zr 97": [-0.16, -0.12, 0.2], "Zr 98": [0.07, -0.03, 0.29], "O 99": [-0.12, -0.18, 0.14], "O 100": [0.12, -0.23, -0.12], "O 101": [-0.11, -0.12, 0.14], "F 103": [0.96, -0.01, 0.16], "O 104": [0.14, 0.02, 0.17], "F 105": [0.54, -0.77, 0.29], "F 106": [-0.08, 0.03, 0.3], "F 107": [-0.74, -0.33, 1.21], "F 108": [-2.5, 4.93, 2.78], "F 109": [1.09, 1.06, 4.39]}}, "run_times": ["r²SCAN relaxation in VASP (112 atoms): 978 s on 32 vCPUs (AMD EPYC).", "single point in VASP (r²SCAN), 12 runs (108 to 112 atoms): 106 to 1,640 s each on 32 vCPUs (AMD EPYC, Intel Xeon).", "single points of a free atom or molecule in VASP, in several spin states (r²SCAN), 9 runs (2 to 4 atoms): 122 to 296 s each on 16 vCPUs (AMD EPYC, Intel Xeon).", "a leg of a r²SCAN trajectory in VASP, 30 runs (112 atoms): 1,015 to 5,716 s each on 32 vCPUs (AMD EPYC, Intel Xeon).", "single points in VASP (r²SCAN, r²SCAN+rVV10, PBEsol, RPBE), 2 runs (110 to 112 atoms): 235 to 1,261 s each on 32 vCPUs (AMD EPYC).", "single points of a free atom or molecule in VASP, in several spin states (r²SCAN, r²SCAN+rVV10, PBEsol, RPBE) (2 atoms): 502 s on 16 vCPUs (AMD EPYC).", "r²SCAN single point in VASP, with Bader's charges by critic2 (112 atoms): 287 s on 32 vCPUs (Intel Xeon).", "single points in VASP (r²SCAN, HSE06), 2 runs (110 to 112 atoms): 1,099 to 4,194 s each on 32 vCPUs (AMD EPYC).", "single points of a free atom or molecule in VASP, in several spin states (r²SCAN, HSE06) (2 atoms): 464 s on 16 vCPUs (Intel Xeon)."]}